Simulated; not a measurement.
{"formula": "V3S4", "space_group": "C2/m", "property": "core-level shift in X-ray photoemission", "of": {"line": "S 2p", "reference": "2H-TaS₂, in space group 194"}, "method": {"name": "r²SCAN without spin–orbit coupling, with a core electron lifted to the Fermi level on one atom in a supercell of 56 atoms, and the valence electrons relaxed (ΔSCF). Our own script subtracts the reference crystal's result", "program": "VASP 6.6.1", "known_error": "Our only tests on magnets were ten lines of Fe, Co, Ni, NiO, Co₃Sn₂S₂, CuBi₂O₄ and VN (to which r²SCAN gives moments), of which divalent Cu's lay 1.5 eV below the measured one, and the others from 0.7 below to 0.4 above, while in ionic oxides without moments most lines were about 1 eV too high."}, "notes": ["The spins were started in the crystal's antiferromagnetic order. The reference, 2H-TaS₂, is calculated with no moments allowed, so any shift includes what the moments themselves do.", "The sites of S are numbered as the structure lists them, and a value without a site is the mean over its atoms.", "A positive shift is a higher binding energy than the reference's. The initial-state part is from the level's depth in the ground state, and the screening part is positive where the hole is screened less well than in the reference. Satellites, vibrations and surfaces are left out.", "The level's depth is from the crystal's own cell, and the screening part from two runs of the supercell with the same settings, with the hole and without. There the hole's atom is a species of its own, and the others may have softer PAW files.", "The reference was calculated at its measured structure.", "The remaining notes are on the crystal's structure and ground state.", "r²SCAN can give a metal moments that are too large, or that the real one lacks, and can choose the wrong order.", "r²SCAN's large moments on V made several metals' volumes over 5% too large in our tests."], "caution": "The crystal's structure or ground state is in some doubt; see the notes after the results.", "structure": {"cell": {"a": 12.696, "b": 3.401, "c": 6.013, "beta": 116.42}, "sites": [["V", "2a", 0, 0, 0], ["V", "4i", 0.2596, 0, 0.2921], ["S", "4i", 0.1165, 0, 0.4458], ["S", "4i", 0.3645, 0, 0.0233]], "relaxed_in": "r²SCAN", "starting_structure": "a measured one from the Crystallography Open Database"}, "values": {"binding_energy_from_the_fermi_level_eV": 161.62, "binding_energy_shift_eV": 0.81, "initial_state_part_eV": 0.66, "screening_part_eV": 0.15, "binding_energy_from_the_fermi_level_by_site_eV": {"S1": 161.49, "S2": 161.74}, "binding_energy_shift_by_site_eV": {"S1": 0.68, "S2": 0.93}, "initial_state_part_by_site_eV": {"S1": 0.58, "S2": 0.74}, "screening_part_by_site_eV": {"S1": 0.1, "S2": 0.19}, "counted_from": "the Fermi level", "reference_counted_from": "the Fermi level"}, "ground_state": {"method": "r²SCAN", "program": "our DFT code", "energy_above_hull_meV_per_atom": 0, "magnetic_order": "antiferromagnetic"}, "notes_on_the_results": {"notes": ["The remaining notes are on the crystal's structure and ground state.", "Its volume ends 6% larger than in the measured structure from which it began, which is beyond the usual error.", "In its magnetic order, a distortion strains the crystal by up to 1.0% and shifts atoms by up to 0.02 Å, which is averaged out in the structure that is given.", "The ground state's bands, in r²SCAN, touch or overlap only slightly, and that functional can close a real gap."]}, "run_times": {"this_property": ["VASP, r²SCAN ground state with its core levels, 2 runs: 26 s (6 atoms, 900 k-points) and 38 min (14 atoms, 432 k-points, spin-polarised) on 16 vCPUs (Intel Xeon).", "VASP, r²SCAN ΔSCF core-level binding energy from a ground state and a core-hole run, 3 runs: from 13 min (54 atoms, 48 k-points) to 58 min (56 atoms, 36 k-points, spin-polarised) on 16 vCPUs, summing to 2.0 h.", "Together these used 42 vCPU-hours.", "Its runs, timed or not, include those on its reference."]}}